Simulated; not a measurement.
{"formula": "ScOF", "space_group": "P4_12_12", "property": "effective masses", "method": {"name": "r²SCAN without spin–orbit coupling or phonons, as the bare bands' conductivity masses, averaged over each edge's carriers at 300 K", "program": "The DFT code and BoltzTraP2 26.3.1", "known_error": "We have no test on bands as narrow as its holes', whose masses depend strongly on the functional, and whose real carriers often hop as small polarons, while in our tests the electrons' masses of 12 semiconductors were 8% off HSE06's."}, "notes": ["A carrier's mass is the harmonic mean over directions.", "The distance to the next band is the least at one k-point, among the states within 0.1 eV of the edge.", "The remaining notes are on the crystal's structure and ground state.", "The gap in r²SCAN is typically 20 to 30% too narrow, by our tests."], "caution": "Some of these results are doubtful; see the notes after them.", "values": {"electron_mass_mₑ": 1.9, "electron_masses_by_direction_mₑ": {"in the ab plane": 2.7, "along c": 1.2}, "electron_density_of_states_mass_mₑ": 4.6, "effective_density_of_conduction_states_at_300_K_per_cm3": 2.5e+20, "conduction_bottom_at": "M", "distance_to_the_next_conduction_band_eV": 0.0, "hole_mass_mₑ": 4.0, "hole_masses_by_direction_mₑ": {"in the ab plane": 3.5, "along c": 5.2}, "hole_density_of_states_mass_mₑ": 3.9, "effective_density_of_valence_states_at_300_K_per_cm3": 1.9e+20, "valence_top_at": "Γ", "distance_to_the_next_valence_band_eV": 0.23}, "structure": {"cell": {"a": 4.867, "c": 6.384}, "sites": [["Sc", "4a", 0.0336, 0.0336, 0], ["O", "4a", 0.3173, 0.3173, 0], ["F", "4a", 0.7031, 0.7031, 0]], "relaxed_in": "r²SCAN", "starting_structure": "a calculated one from the Open Quantum Materials Database"}, "ground_state": {"method": "r²SCAN", "program": "dft", "energy_above_hull_meV_per_atom": 102, "magnetic_order": "none"}, "notes_on_the_results": {"notes": ["Two bands meet at the conduction bottom, to within 5 meV.", "HSE06 puts the conduction bottom at Γ, so the electrons' masses may differ from these.", "The remaining notes are on the crystal's structure and ground state.", "The crystal lies 102 meV per atom above another structure of this formula, one from the Materials Project in space group P2_1/c."]}, "run_times": {"this_property": ["r²SCAN single point with band energies (12 atoms, 64 k-points, bands at 48 k-points): 14 s on 4 vCPUs (Intel Xeon).", "r²SCAN single point with band energies, 4 runs (12 atoms, 64 k-points): from 11 s (bands at 320 k-points) to 27 s (bands at 224 k-points) on 16 vCPUs (Intel Xeon), summing to 65 s.", "BoltzTraP2, band interpolation and Boltzmann transport (12 atoms, 6 bands, 485 irreducible k-points): 6 s on 4 vCPUs (Intel Xeon).", "Together these used 19 vCPU-minutes."]}}